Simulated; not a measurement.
{"material": "amorphous SiO₂/largely crystalline HfO₂ with an oxide layer of 75% Sr and 25% Mg", "family": "dipole layers between amorphous silica and largely crystalline hafnia", "design": {"dopant": "Mg", "codopant": "Sr", "share": 75}, "added_cations_1e14_per_cm2": {"Mg": 1.81, "Sr": 5.44}, "method": "Learned potentials made this structure. NEP89 quenched the two films, and PET-MAD relaxed them, and then, with every mass set to 25 u, melted the middle of the stack at 5000 K, held it at 3200 K for 4.5 ps, cooled it to 1400 K in 9 ps and then to 100 K, and relaxed it. r²SCAN at 500 eV (PAW, Γ point, dipole correction) then relaxed it for up to 12 steps, towards 0.12 eV/Å. Atoms tagged 0 stayed where the potentials put them, and those tagged 2 moved as one body. The undoped stacks' and crystalline oxides' values were calculated beforehand in the DFT code, with the same PAW files. A threshold shift is the vacuum step of a blank, which is the same stack with a layer of HfO₂, less this stack's.", "check_against_measurements": "This method missed its check: for six elements, differences between mean shifts were 0.32 V off, where 0.25 was allowed and predicting no change gives 0.44. That supports a large change's direction, and not its size. The other quantities are unchecked. Measured with Sr alone, in other stacks: the most negative of five caps of unknown dose (Kirsch et al., Applied Physics Letters, 2008), whose shifts were 0.25 to 0.6 V in size (Sivasubramani et al., VLSI Symposium 2007).", "limits": "There is no silicon channel, gate metal or fixed charge, and the layer was put at the interface by hand. The potentials have no explicit long-range electrostatics. PET-MAD's energies favour large dipoles more than r²SCAN's do, so it probably exaggerates differences between layers. The slab's free faces can set its gap. The melt's height is fixed by an assumed volume for each oxide, which the added thickness mostly repeats.", "note": "This is one small glass. Its step scatters from glass to glass by 0.6 to 1.2 V, depending on the layer, so only the mean of many is a prediction. A state's shares are as the DFT code divides it among the atoms, and another division would give other shares.", "zero_of_the_shifts": "The blank only adds HfO₂ to HfO₂, which should shift nothing, yet its vacuum step lies 0.26 ± 0.05 V from that of the stack with no layer, for an unknown cause. So the zero of these shifts is unsure by about that much, and those from the blank were mostly more negative than the measured ones.", "threshold_shift_of_all_cells_V": {"mean": -1.016, "standard_error": 0.078, "cells": 127, "mean_from_the_stack_with_no_layer": -0.744}, "r2SCAN": {"vacuum_step_hafnia_less_silica_eV": -0.013, "slab_gap_eV": 2.994, "highest_filled_state_shares": {"Si": 0.01, "O": 0.92, "Hf": 0.0, "Sr": 0.03, "Mg": 0.03}, "lowest_empty_state_shares": {"Si": 0.36, "O": 0.62, "Hf": 0.0, "Sr": 0.02, "Mg": 0.0}, "threshold_shift_V": -1.614, "largest_force_left_eV_per_angstrom": 0.11, "dopants": {"Mg": {"effective_coordination_number": 4.03, "oxygen_bond_angstrom": 2.023, "share_of_its_oxygens_on_Si": 0.62, "share_of_its_oxygens_on_Hf": 0.38}, "Sr": {"effective_coordination_number": 5.57, "oxygen_bond_angstrom": 2.52, "share_of_its_oxygens_on_Si": 0.5, "share_of_its_oxygens_on_Hf": 0.54}}, "Si_O_Si_bridges": 42, "oxygens_on_one_Si": 11, "O_O_bonds": 0}, "structure_from_the_learned_potentials": {"cell_angstrom": [10.5, 10.5, 29.0], "elements": "Si Si O O Si O O Si O Si Si Si O O O O Si Si O O O O Si O O O O O Si O Si O O O O O Si O Si O Si O O O O O O O O O Si O Si Si Si Si O Si O O O O O Si Si O O O O O O Si O O O O O O Hf O O O O O Hf O O Hf O Hf O O Hf O O O Hf Hf O Hf Hf O O Hf O O O O Hf Hf O Hf Hf Hf O O O O Hf O O O O O O O Hf O Hf Hf O O Hf O O O O Hf Hf Hf O Hf O O O Sr O Sr O O Sr O Mg Sr O Sr O Mg O Sr", "tags": "1001111011100101110100101010010110101001110001111110100011100001001110101122122121122222211111211212222112122221212111122211111121222121212111221111111111111111", "positions_angstrom": [[7.559, 3.439, 14.404], [10.06, 7.42, 6.414], [2.42, 7.739, 7.553], [3.662, 8.174, 9.939], [8.538, 1.84, 12.179], [0.6, 3.321, 9.617], [9.975, 7.064, 10.817], [6.4, 3.985, 6.961], [5.735, 10.201, 10.753], [0.906, 2.489, 11.001], [9.782, 9.964, 13.692], [7.18, 6.887, 6.108], [9.618, 8.591, 7.466], [4.169, 1.717, 11.161], [2.889, 2.609, 8.477], [0.722, 9.216, 9.796], [10.211, 4.827, 14.362], [7.379, 5.07, 9.522], [6.654, 5.325, 6.018], [10.079, 5.108, 12.702], [2.307, 5.9, 5.757], [6.117, 7.909, 5.378], [3.715, 3.244, 11.529], [0.992, 3.598, 6.951], [4.099, 4.119, 10.174], [8.722, 7.001, 5.549], [1.732, 7.871, 11.827], [6.251, 1.048, 8.525], [8.091, 9.01, 7.831], [5.487, 0.668, 13.228], [3.432, 8.661, 8.403], [1.547, 0.993, 10.698], [9.168, 3.546, 14.741], [0.709, 1.144, 8.398], [6.164, 5.964, 9.738], [4.889, 4.062, 7.53], [9.139, 5.969, 11.726], [2.571, 5.163, 8.232], [4.986, 8.916, 6.003], [4.252, 7.227, 12.326], [1.478, 0.083, 9.339], [10.027, 9.305, 12.187], [0.806, 8.001, 5.51], [0.138, 6.085, 7.175], [6.625, 2.439, 6.38], [2.759, 8.01, 15.244], [7.819, 1.334, 10.766], [7.896, 6.669, 12.424], [10.024, 2.364, 11.798], [8.61, 4.932, 10.49], [3.29, 8.205, 11.552], [2.778, 10.134, 8.396], [0.33, 8.393, 11.16], [1.266, 2.675, 8.286], [3.678, 4.028, 8.597], [6.469, 0.862, 6.9], [1.19, 4.293, 14.669], [4.726, 0.391, 11.898], [7.592, 3.016, 12.804], [7.447, 4.266, 8.16], [7.717, 10.283, 6.844], [4.834, 8.659, 7.609], [3.55, 8.438, 5.316], [6.918, 0.366, 9.852], [1.484, 5.181, 7.006], [7.299, 7.582, 7.594], [2.083, 3.291, 11.754], [7.768, 9.524, 9.349], [8.76, 0.708, 13.297], [5.354, 0.035, 5.975], [3.512, 9.76, 12.109], [2.321, 7.546, 5.938], [6.841, 2.702, 17.915], [4.211, 5.554, 16.33], [3.681, 4.442, 23.633], [6.126, 7.937, 23.681], [7.46, 1.175, 20.063], [6.446, 6.185, 21.868], [7.563, 0.937, 22.148], [2.112, 4.44, 19.987], [3.725, 6.182, 21.672], [5.61, 8.195, 16.442], [2.165, 8.232, 20.052], [8.98, 9.684, 21.672], [7.564, 4.436, 22.154], [8.934, 7.937, 23.629], [3.68, 0.938, 23.624], [2.315, 7.934, 22.15], [6.122, 0.932, 23.673], [3.168, 4.427, 17.863], [4.816, 0.944, 19.172], [5.154, 8.224, 19.251], [8.68, 0.968, 18.446], [10.234, 4.876, 19.325], [8.928, 0.939, 23.625], [3.187, 9.373, 17.662], [1.427, 6.334, 19.429], [10.228, 6.185, 23.257], [10.277, 7.573, 19.593], [2.315, 4.436, 22.154], [4.98, 9.683, 23.252], [6.445, 2.687, 21.866], [1.2, 9.686, 21.87], [5.978, 4.182, 16.728], [4.318, 3.7, 12.939], [6.125, 4.432, 23.684], [1.663, 6.165, 17.482], [8.974, 2.69, 21.672], [4.977, 6.183, 23.26], [2.312, 0.937, 22.153], [3.724, 2.693, 21.674], [8.683, 6.163, 19.293], [7.566, 7.934, 22.154], [3.746, 9.779, 19.499], [1.196, 6.184, 21.863], [7.399, 7.58, 20.009], [8.515, 7.254, 17.558], [9.731, 2.498, 17.823], [0.488, 2.948, 19.333], [8.932, 4.442, 23.63], [3.728, 9.682, 21.668], [1.195, 2.685, 21.863], [2.117, 0.458, 19.978], [3.626, 6.317, 18.829], [1.834, 2.927, 17.894], [10.155, 1.093, 19.958], [5.939, 2.502, 19.654], [6.415, 5.921, 17.998], [10.227, 9.684, 23.259], [5.46, 6.1, 19.744], [0.876, 7.933, 23.68], [0.871, 0.937, 23.682], [4.977, 2.685, 23.259], [3.335, 1.021, 15.023], [0.875, 4.433, 23.68], [7.275, 4.66, 20.095], [3.684, 7.936, 23.622], [0.414, 9.694, 19.808], [10.226, 2.686, 23.257], [3.745, 7.543, 16.901], [4.789, 4.147, 19.158], [6.868, 8.324, 18.02], [6.451, 9.684, 21.86], [8.974, 6.187, 21.672], [9.052, 8.995, 14.708], [7.58, 7.17, 14.827], [6.509, 2.488, 15.225], [3.085, 5.684, 13.988], [10.057, 9.943, 18.051], [7.288, 10.19, 17.643], [5.15, 0.66, 16.648], [0.71, 10.415, 14.319], [2.61, 9.862, 14.36], [1.127, 2.06, 15.669], [6.89, 4.842, 14.968], [6.286, 7.774, 11.128], [4.318, 3.124, 16.706], [4.703, 2.184, 14.189], [9.764, 6.172, 15.074], [0.129, 8.023, 16.356]]}, "structure_after_r2SCAN": {"cell_angstrom": [10.5, 10.5, 29.0], "elements": "Si Si O O Si O O Si O Si Si Si O O O O Si Si O O O O Si O O O O O Si O Si O O O O O Si O Si O Si O O O O O O O O O Si O Si Si Si Si O Si O O O O O Si Si O O O O O O Si O O O O O O Hf O O O O O Hf O O Hf O Hf O O Hf O O O Hf Hf O Hf Hf O O Hf O O O O Hf Hf O Hf Hf Hf O O O O Hf O O O O O O O Hf O Hf Hf O O Hf O O O O Hf Hf Hf O Hf O O O Sr O Sr O O Sr O Mg Sr O Sr O Mg O Sr", "tags": "1001111011100101110100101010010110101001110001111110100011100001001110101122122121122222211111211212222112122221212111122211111121222121212111221111111111111111", "positions_angstrom": [[7.708, 3.515, 14.238], [10.06, 7.42, 6.414], [2.42, 7.739, 7.553], [3.698, 8.225, 9.935], [8.617, 1.885, 12.073], [0.648, 3.337, 9.621], [10.152, 7.036, 10.718], [6.4, 3.985, 6.961], [5.854, 10.266, 10.845], [1.002, 2.508, 10.995], [9.814, 10.012, 13.563], [7.18, 6.887, 6.108], [9.618, 8.591, 7.466], [4.288, 1.78, 11.164], [2.889, 2.609, 8.477], [0.757, 9.231, 9.758], [10.389, 4.845, 14.228], [7.45, 5.084, 9.517], [6.654, 5.325, 6.018], [10.276, 5.083, 12.559], [2.307, 5.9, 5.757], [6.117, 7.909, 5.378], [3.809, 3.302, 11.505], [0.992, 3.598, 6.951], [4.154, 4.157, 10.137], [8.722, 7.001, 5.549], [1.814, 7.995, 11.842], [6.251, 1.048, 8.525], [8.091, 9.01, 7.831], [5.546, 0.818, 13.312], [3.432, 8.661, 8.403], [1.631, 1.01, 10.676], [9.314, 3.591, 14.58], [0.709, 1.144, 8.398], [6.263, 6.007, 9.763], [4.889, 4.062, 7.53], [9.308, 5.948, 11.622], [2.571, 5.163, 8.232], [4.986, 8.916, 6.003], [4.361, 7.304, 12.282], [1.504, 0.099, 9.332], [9.993, 9.287, 12.078], [0.806, 8.001, 5.51], [0.138, 6.085, 7.175], [6.625, 2.439, 6.38], [2.91, 8.138, 15.022], [7.933, 1.4, 10.638], [8.076, 6.649, 12.331], [10.131, 2.363, 11.784], [8.745, 4.931, 10.387], [3.38, 8.295, 11.554], [2.778, 10.134, 8.396], [0.402, 8.403, 11.119], [1.266, 2.675, 8.286], [3.678, 4.028, 8.597], [6.469, 0.862, 6.9], [1.355, 4.289, 14.546], [4.834, 0.487, 11.969], [7.698, 3.101, 12.638], [7.447, 4.266, 8.16], [7.717, 10.283, 6.844], [4.834, 8.659, 7.609], [3.55, 8.438, 5.316], [6.965, 0.395, 9.844], [1.484, 5.181, 7.006], [7.299, 7.582, 7.594], [2.183, 3.31, 11.725], [7.778, 9.528, 9.343], [8.765, 0.73, 13.171], [5.354, 0.035, 5.975], [3.624, 9.84, 12.125], [2.321, 7.546, 5.938], [7.096, 2.876, 17.671], [4.409, 5.751, 16.05], [3.928, 4.694, 23.301], [6.373, 8.189, 23.348], [7.657, 1.391, 19.757], [6.693, 6.437, 21.536], [7.81, 1.189, 21.816], [2.371, 4.665, 19.67], [3.972, 6.434, 21.34], [5.82, 8.466, 16.149], [2.414, 8.467, 19.733], [9.226, 9.936, 21.339], [7.81, 4.688, 21.822], [9.18, 8.189, 23.297], [3.927, 1.19, 23.291], [2.561, 8.186, 21.818], [6.368, 1.184, 23.341], [3.332, 4.619, 17.532], [5.032, 1.144, 18.824], [5.373, 8.442, 18.928], [8.876, 1.25, 18.142], [10.486, 5.122, 19.075], [9.174, 1.191, 23.293], [3.39, 9.567, 17.353], [1.677, 6.562, 19.133], [10.474, 6.436, 22.925], [10.53, 7.826, 19.239], [2.561, 4.688, 21.822], [5.226, 9.934, 22.92], [6.692, 2.939, 21.534], [1.446, 9.937, 21.538], [6.15, 4.317, 16.523], [4.423, 3.851, 12.863], [6.372, 4.684, 23.352], [1.875, 6.296, 17.189], [9.22, 2.942, 21.34], [5.224, 6.435, 22.928], [2.558, 1.189, 21.821], [3.971, 2.945, 21.342], [8.939, 6.405, 19.005], [7.813, 8.186, 21.822], [3.954, 9.996, 19.177], [1.442, 6.436, 21.531], [7.639, 7.834, 19.683], [8.738, 7.468, 17.262], [9.943, 2.788, 17.563], [0.711, 3.183, 19.082], [9.178, 4.694, 23.298], [3.974, 9.934, 21.336], [1.441, 2.937, 21.531], [2.338, 0.702, 19.644], [3.841, 6.524, 18.522], [2.047, 3.095, 17.648], [10.344, 1.329, 19.66], [6.123, 2.683, 19.368], [6.6, 6.194, 17.653], [10.473, 9.936, 22.927], [5.693, 6.334, 19.407], [1.123, 8.184, 23.348], [1.117, 1.189, 23.35], [5.223, 2.937, 22.927], [3.342, 1.145, 14.855], [1.121, 4.685, 23.348], [7.502, 4.934, 19.762], [3.93, 8.188, 23.29], [0.623, 9.956, 19.477], [10.472, 2.937, 22.925], [3.989, 7.731, 16.635], [5.058, 4.341, 18.694], [7.111, 8.558, 17.728], [6.697, 9.935, 21.528], [9.22, 6.439, 21.34], [9.103, 9.081, 14.616], [7.771, 7.189, 14.746], [6.695, 2.58, 15.08], [3.15, 5.797, 13.876], [10.321, 10.244, 17.697], [7.524, 10.416, 17.365], [5.385, 0.666, 16.263], [0.765, 10.455, 14.118], [2.688, 9.977, 14.187], [1.198, 2.082, 15.569], [7.056, 4.93, 14.752], [6.428, 7.812, 11.181], [4.478, 3.299, 16.292], [4.687, 2.443, 14.23], [9.988, 6.224, 14.897], [0.348, 8.171, 16.116]]}, "run_times": ["melt and quench of 2 cells with the learned potential PET-MAD, 64 runs (160 atoms): 2,063 to 6,401 s each on 4 vCPUs (AMD EPYC, Intel Xeon).", "r²SCAN relaxation, 127 runs (160 atoms): 87 to 799 s each on 16 vCPUs (AMD EPYC, Intel Xeon).", "HSE06 single point, 4 runs (160 atoms): 402 to 529 s each on 16 vCPUs (AMD EPYC)."]}